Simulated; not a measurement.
{"formula": "Sc4Pt2Zn3", "space_group": "P-3m1", "property": "electric field gradients and quadrupole couplings", "method": {"name": "r²SCAN", "program": "dft", "known_error": "These runs use's own PAW data, which differ from the ground state's."}, "notes": ["The gradients are for atoms at rest. Vzz is the tensor's principal value of largest size. A coupling is the size of eQVzz/h, for the isotope's tabulated quadrupole moment Q (Stone, IAEA, INDC(NDS)-0833, 2021). A site's number counts its element's sites in the structure's order.", "Spin–orbit coupling is left out, which can move the gradients at and beside Pt. In our tests it moved some heavy elements' by next to nothing, and Bi's in Bi₂Se₃ by over half.", "We haven't compared a gradient at Pt with measurement, so the known error doesn't cover it."], "caution": "Some of these results are doubtful; see the notes after them.", "structure": {"cell": {"a": 4.52, "c": 9.184}, "sites": [["Sc", "2c", 0, 0, 0.3297], ["Sc", "2d", "1/3", "2/3", 0.1147], ["Pt", "2d", "1/3", "2/3", 0.8169], ["Zn", "1a", 0, 0, 0], ["Zn", "2d", "1/3", "2/3", 0.5159]], "relaxed_in": "r²SCAN", "starting_structure": "a calculated one from the Alexandria database"}, "values": {"sites": {"Sc1": {"Vzz_1e21_V_per_m2": -1.96, "asymmetry": 0.0, "isotope": "45Sc", "quadrupole_coupling_size_MHz": 10.4, "highest_NQR_line_MHz": 2.23}, "Sc2": {"Vzz_1e21_V_per_m2": 3.04, "asymmetry": 0.0, "isotope": "45Sc", "quadrupole_coupling_size_MHz": 16.2, "highest_NQR_line_MHz": 3.47}, "Pt": {"Vzz_1e21_V_per_m2": 4.88, "asymmetry": 0.0, "Vzz_axis": "along c (along its bonds to Sc and Zn)"}, "Zn1": {"Vzz_1e21_V_per_m2": -2.07, "asymmetry": 0.0, "isotope": "67Zn", "quadrupole_coupling_size_MHz": 6.1, "highest_NQR_line_MHz": 1.83}, "Zn2": {"Vzz_1e21_V_per_m2": 4.33, "asymmetry": 0.0, "isotope": "67Zn", "quadrupole_coupling_size_MHz": 12.8, "highest_NQR_line_MHz": 3.83}}}, "ground_state": {"method": "r²SCAN", "program": "dft", "energy_above_hull_meV_per_atom": 38, "magnetic_order": "none"}, "notes_on_the_results": {"notes": ["By Löwdin's projections in the DFT code, Pt's d orbitals hold 9.05 electrons, and dxy + dx²−y² − (dxz + dyz)/2 − dz² is −0.01, with z along the axis of Vzz. These counts move charge from anions to cations, so they compare only between sites with like neighbours, and to about 0.03 electron. A positive imbalance makes Vzz more positive, but uneven p orbitals, which aren't counted, often outweigh it.", "The gradient at Pt is what is left of large parts that cancel.", "At Sc1, Sc2, Zn1 and Zn2, a coarser mesh of k-points may change the gradient by up to a quarter, or by 0.04 × 10²¹ V/m² where it is small."]}, "run_times": {"this_property": ["r²SCAN single point with electric field gradients (9 atoms, 2,916 k-points): 85 s on 4 vCPUs (Intel Xeon).", "r²SCAN single point with electric field gradients on a coarser k-mesh as a check (9 atoms, 1,344 k-points): 86 s on 4 vCPUs (Intel Xeon).", "r²SCAN single point (9 atoms, 576 k-points): 25 s on 4 vCPUs (AMD EPYC).", "Together these used 13 vCPU-minutes."]}}